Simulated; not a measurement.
{"formula": "Sc8MnGa2", "space_group": "Immm", "property": "plasma frequency and Fermi velocity", "method": {"name": "r²SCAN", "program": "The DFT code and BoltzTraP2 26.3.1", "known_error": "In our tests on 28 metals, its plasma frequencies missed the measured ones by 13% in the median and were mostly too high, most of all in the magnets Fe and FeSn, at 1.7 and 2.6 times the measured."}, "notes": ["BoltzTraP2 interpolated the bands from 216 irreducible k-points. The sums over the Fermi surface are at 300 K, without spin–orbit coupling. The plasma frequency is Drude's, unscreened. All electrons are taken to have one mean free path λ, which isn't calculated. Correlations that make electrons heavier are left out.", "These are the figures of the magnetic order that is given, and can change much with that order.", "The remaining notes are on the crystal's structure and ground state.", "r²SCAN can give a metal moments that are too large, or that the real one lacks, and can choose the wrong order."], "caution": "The crystal's structure or ground state is in some doubt; see the notes after the results.", "values": {"plasma_frequency_eV": 1.2, "rms_fermi_velocity_1e5_m_per_s": 1.49, "resistivity_times_mean_free_path_1e-16_ohm_m2": 56.8, "lowest_plasma_frequency_eV": 0.77, "highest_plasma_frequency_eV": 1.38, "resistivity_times_mean_free_path_along_best_axis_1e-16_ohm_m2": 39.2, "resistivity_times_mean_free_path_along_worst_axis_1e-16_ohm_m2": 110}, "structure": {"cell": {"a": 4.616, "b": 7.432, "c": 13.854}, "sites": [["Sc", "4g", 0, 0.297, 0], ["Sc", "4i", 0, 0, 0.1475], ["Sc", "8l", 0, 0.2179, 0.3484], ["Mn", "2b", 0, 0.5, 0.5], ["Ga", "4j", 0.5, 0, 0.3056]], "relaxed_in": "r²SCAN", "starting_structure": "a calculated one from the Alexandria database"}, "ground_state": {"method": "r²SCAN", "program": "dft", "energy_above_hull_meV_per_atom": 62, "magnetic_order": "antiferromagnetic"}, "notes_on_the_results": {"notes": ["The plasma frequency is 1.38 eV along a, 1.36 along b and 0.77 along c, with a root mean square of 1.20. On their own k-mesh, these sums have 0.54 states per eV and atom at the Fermi level.", "The resistivity times λ is 39.2 × 10⁻¹⁶ Ω m² along a, 55.2 along b and 110 along c, with a harmonic mean of 56.8.", "The remaining notes are on the crystal's structure and ground state.", "The crystal's relaxation moved far from the starting structure."]}, "run_times": {"this_property": ["r²SCAN single point with band energies, 5 runs (22 atoms, 210 k-points, spin-polarised): from 52 s (bands at 42 k-points) to 2.1 min (bands at 320 k-points) on 16 vCPUs (AMD EPYC), summing to 7.6 min.", "BoltzTraP2, band interpolation and Boltzmann transport, 3 runs (22 atoms): from 3 s (28 bands, 42 irreducible k-points) to 4 s (32 bands, 216 irreducible k-points) on 4 vCPUs (Intel Xeon), summing to 11 s.", "Together these used 2.0 vCPU-hours."]}}